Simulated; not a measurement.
{"formula": "CoGe", "space_group": "P6_3/mmc", "property": "Bader charges", "method": {"name": "r²SCAN, with Bader's analysis of the density", "program": "our DFT code", "known_error": "In our tests on over 100 crystals, our DFT code's and VASP's mean charges of an element differed by 0.01 e in the median, and by about 0.3 e at most, in perchlorates, where our DFT code's match a calculation with all the electrons."}, "notes": ["A Bader charge is not an oxidation state: in a salt it's usually smaller, and in an alloy it also counts how the atoms share the space.", "Our own script averages the atoms' charges, and gives any maximum of the density on a bond between two like atoms of a non-metal or metalloid to those atoms.", "Electrons between the atoms, as in an electride, count as an atom's unless the density has a maximum there.", "The remaining notes are on the crystal's structure and ground state.", "r²SCAN puts the magnetic metals Cr, Fe and Co too low in energy beside many of their compounds, so one that has been made can seem unstable, most of all where that element is among its competing phases."], "caution": "The crystal's structure or ground state is in some doubt; see the notes after the results.", "values": {"mean_charges_e": {"Co": -0.16, "Ge": 0.16}, "mean_basin_volumes_Å3": {"Co": 11.9, "Ge": 14.8}}, "structure": {"cell": {"a": 3.49, "c": 5.064}, "sites": [["Co", "2a", 0, 0, 0], ["Ge", "2c", "1/3", "2/3", 0.25]], "relaxed_in": "r²SCAN", "starting_structure": "a calculated one from the Alexandria database"}, "ground_state": {"method": "r²SCAN", "program": "our DFT code", "energy_above_hull_meV_per_atom": 112, "magnetic_order": "none"}, "notes_on_the_results": {"notes": ["The remaining notes are on the crystal's structure and ground state.", "The crystal lies 112 meV per atom above another structure of this formula, one built by analogy with a form of NiGe, in space group Pnma.", "Another structure of this formula, one from the Materials Project in space group P2_13, lies 27 meV per atom below the crystal."]}, "run_times": {"this_property": ["Our DFT code, r²SCAN single point with Bader charges (4 atoms, 4,693 k-points): 18 s on 4 vCPUs (Intel Xeon)."]}}